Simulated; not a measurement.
{"formula": "Cr", "space_group": "Im-3m", "property": "the elastic constants, and the bulk, shear and Young's moduli, in HSE06", "method": {"name": "small strains in HSE06, starting from the crystal as relaxed in HSE06", "program": "dft", "run_in": "HSE06", "in_general": "The crystal is relaxed in HSE06, with D3 dispersion if its ground state is in HSE06+D3 or has layers, chains or molecules, and strained slightly along each independent direction, in its magnetic order. Each cell's atoms are relaxed on a coarse k-mesh, and r²SCAN's change of stress on a fine one corrects for that, except in magnetic, correlated or nearly gapless insulators. The moduli are Hill's means at 0 K. The DFT code relaxes the crystal and each strained cell's atoms, and gives the stresses. Our own scripts combine them and fit the constants."}, "caution": "Some of these results are doubtful; see the notes after them.", "values": {"bulk_modulus_in_HSE06_in_GPa": 89, "shear_modulus_in_HSE06_in_GPa": 100, "Young's_modulus_in_HSE06_in_GPa": 219}, "structure": {"cell": {"a": 3.059}, "sites": [["Cr", "2a", 0, 0, 0]], "relaxed_in": "HSE06", "starting_structure": "a measured one from the Crystallography Open Database"}, "notes_on_the_results": {"notes": ["The DFT code strained the relaxed crystal in HSE06. Its largest moment is 3.24 μB. Its stresses are corrected for a coarse k-mesh by runs of r²SCAN. r²SCAN has next to no gap there, so that correction is rough. HSE06 is poor for d metals. In a magnetic alloy or element, HSE06 has several states of the d orbitals, and one of lower symmetry may lie below this one. In our tests in HSE06 one did in four of eight such metals, by 0.04 to 0.21 eV per atom.", "Elastic constants in GPa (atoms relaxed under strains of about 2%): C₁₁ = 225, C₁₂ = 21.0, C₄₄ = 99.5.", "A polycrystal, by Hill's mean: bulk modulus 89.0 GPa, shear modulus 100 GPa, Young's modulus 219 GPa, Poisson's ratio 0.09.", "With 2,000 k-points on the coarse mesh in place of 1,458, the bulk and shear moduli are 89.1 and 100 GPa, and single strains' stiffnesses move by up to 1%.", "Held at the hybrid's lattice and not its own, and with its atoms relaxed, r²SCAN gives a bulk modulus of 72.7 GPa and a shear modulus of 96.4 GPa."], "on_the_method": {"caveats": ["The DFT code strained the relaxed crystal in HSE06. Its largest moment is 3.24 μB. Its stresses are corrected for a coarse k-mesh by runs of r²SCAN.", "With 2,000 k-points on the coarse mesh in place of 1,458, the bulk and shear moduli are 89.1 and 100 GPa, and single strains' stiffnesses move by up to 1%.", "r²SCAN has next to no gap there, so that correction is rough. HSE06 is poor for d metals. In a magnetic alloy or element, HSE06 has several states of the d orbitals, and one of lower symmetry may lie below this one. In our tests in HSE06 one did in four of eight such metals, by 0.04 to 0.21 eV per atom."]}}, "run_times": {"this_calculation": ["r²SCAN relaxation in a fixed cell for the elastic constants, 3 runs (2 atoms, 27×27×27 k-mesh, spin-polarised, 1 step): 14 to 40 s each on 16 vCPUs (Intel Xeon), summing to 87 s.", "HSE06 relaxation in a fixed cell for the elastic constants, 3 runs (2 atoms, 1,458 k-points, spin-polarised, 1 step): 37 s to 3.8 min each on 16 vCPUs (AMD EPYC), summing to 5.7 min.", "r²SCAN single point for the elastic constants, 6 runs (2 atoms, spin-polarised): from 2 s (1,458 k-points) to 8 s (27×27×27 k-mesh) on 4 vCPUs (Intel Xeon), summing to 32 s.", "r²SCAN single point for the elastic constants, 2 runs (2 atoms, 27×27×27 k-mesh, spin-polarised): 23 to 25 s each on 16 vCPUs (Intel Xeon).", "HSE06 single point for the elastic constants, 2 runs (2 atoms, 2,000 k-points, spin-polarised): 2.1 to 3.3 min each on 16 vCPUs.", "Together these used 3.6 vCPU-hours."]}}